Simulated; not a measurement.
{"material": "amorphous Hf₁O₁.₇₁N₀.₁₉ on 4H-SiC", "family": "amorphous insulators on GaN and silicon carbide", "design": {"channel": "4H-SiC", "host": "Hf", "guest": null, "share": 0.2, "nitrogen": 0.1}, "what": "one cell of amorphous Hf₁O₁.₇₁N₀.₁₉", "formula": "Hf34N6O59", "method": "Quenched from the melt with the learned potential PET-MAD, which also gave the vibrations, and relaxed with its cell in r²SCAN (our DFT code). The gap with vibrations is from one snapshot, so its difference from the gap at rest is noisy. A gap is at Γ. It passes over one filled level for every 20 anions, and up to as many empty ones that are spread over fewer than ten atoms. The optical permittivity is from r²SCAN in VASP.", "check_against_measurements": {"summary": "Barriers for holes were compared with 18 photoemission values from three groups, mostly of simple oxides on GaN. A change of insulator within one group's values was 0.63 eV off, against 1.03 eV for predicting no change, but among the metal oxides alone it was hardly better than predicting no change. Barriers for electrons failed the same check (1.6 eV off, no better than no change), and oxynitrides, the interface's own dipole and the other properties are unchecked.", "properties": {"barrier for holes": {"bar": "missed, with an error in a change of 0.63 eV, where 0.5 was allowed and predicting no change gives 1.03", "least_change_taken_as_resolved": "0.65 eV"}}, "failed": {"barrier for electrons": "an error in a change of 1.63 eV, against a bar of 0.50 and 1.60 for predicting no change"}}, "known_limit": "Against 12 measured cases on GaN and SiC, ten of this method's conduction edges were within about 0.8 eV, as often high as low. MgO's was about 3 eV too low, and that of an oxide of Al and Ti 1.5 eV too high. So a change in the barrier for electrons between insulators was no better than predicting none.", "caveats": ["By our own rule, a cell is partly crystallised if its cations' strongest Bragg peak is over half a perfect crystal's. Glassy ones have 0.15 to 0.4 of it, and some lie between.", "The hybrid's gaps of these glasses can miss those of real films by about 2 eV either way. Silica's is 9.9 eV against a measured 8.9 (Afanas'ev and Stesmans, 2000), and MgO's barriers on GaN are 2.3 eV for holes and 0.1 for electrons, against a measured 1.2 and 2.8 (Supardan and colleagues, 2019)."], "quench_ps": 13.8, "partly_crystallised": false, "density_g_cm3": 9.114, "optical_permittivity_zz": 4.424, "gap_ev": {"r2scan": 4.042, "hse06": 4.991, "dielectric_dependent_pbe0": 5.536, "dielectric_dependent_pbe0_with_vibrations": 5.293}, "cations": {"Hf": {"anions_around": 6.353, "median_bond_angstrom": 2.11}}, "largest_force_left_ev_angstrom": 0.031, "structure_from_learned_potential": {"lattice_angstrom": [[10.946, 0.0, 0.0], [0.0, 10.946, 0.0], [0.0, 0.0, 10.946]], "sites_fractional": [["Hf", 0.0333, 0.4661, 0.4021], ["Hf", 0.6582, 0.8723, 0.4788], ["Hf", 0.8836, 0.4417, 0.9497], ["Hf", 0.3241, 0.8998, 0.4072], ["Hf", 0.2805, 0.5551, 0.2523], ["O", 0.3135, 0.7089, 0.7773], ["O", 0.9079, 0.2572, 0.9962], ["Hf", 0.62, 0.0777, 0.2801], ["O", 0.6401, 0.4745, 0.5688], ["O", 0.4517, 0.1462, 0.2537], ["O", 0.2252, 0.4826, 0.4089], ["O", 0.7216, 0.7024, 0.1918], ["O", 0.6863, 0.3426, 0.8666], ["Hf", 0.3268, 0.2202, 0.1388], ["O", 0.0612, 0.6809, 0.8673], ["O", 0.3405, 0.7334, 0.3055], ["O", 0.2374, 0.2288, 0.9613], ["O", 0.0093, 0.1501, 0.253], ["Hf", 0.0856, 0.6954, 0.0507], ["O", 0.6251, 0.7973, 0.6591], ["O", 0.5473, 0.7438, 0.8652], ["O", 0.7569, 0.5653, 0.8782], ["Hf", 0.9224, 0.9248, 0.6016], ["O", 0.0838, 0.306, 0.4927], ["Hf", 0.8556, 0.24, 0.1772], ["N", 0.6182, 0.701, 0.4214], ["Hf", 0.6833, 0.3351, 0.4528], ["Hf", 0.3974, 0.2303, 0.4152], ["O", 0.1491, 0.9569, 0.329], ["O", 0.079, 0.839, 0.6285], ["O", 0.2267, 0.0687, 0.7766], ["O", 0.4883, 0.0, 0.6566], ["O", 0.7566, 0.2062, 0.3346], ["O", 0.6746, 0.0696, 0.865], ["N", 0.0561, 0.0391, 0.9619], ["Hf", 0.5663, 0.231, 0.9478], ["Hf", 0.7341, 0.7372, 0.8094], ["O", 0.4773, 0.8051, 0.0861], ["O", 0.7999, 0.62, 0.6693], ["O", 0.234, 0.0594, 0.1292], ["Hf", 0.9451, 0.2589, 0.6207], ["O", 0.3996, 0.9092, 0.8683], ["O", 0.4917, 0.2086, 0.7695], ["O", 0.0994, 0.5533, 0.5991], ["Hf", 0.2609, 0.016, 0.9483], ["Hf", 0.2613, 0.4209, 0.9602], ["Hf", 0.5686, 0.9274, 0.9715], ["O", 0.6304, 0.9734, 0.1344], ["Hf", 0.0569, 0.0026, 0.1517], ["O", 0.9225, 0.1317, 0.7699], ["O", 0.8646, 0.0448, 0.1064], ["Hf", 0.1261, 0.1247, 0.4066], ["O", 0.3519, 0.3022, 0.5815], ["O", 0.7618, 0.4256, 0.1043], ["O", 0.8345, 0.7979, 0.5081], ["O", 0.3388, 0.8087, 0.5595], ["O", 0.8684, 0.8768, 0.7709], ["Hf", 0.4496, 0.8225, 0.7018], ["Hf", 0.8414, 0.5598, 0.214], ["O", 0.1133, 0.2784, 0.7147], ["N", 0.7506, 0.8555, 0.9668], ["N", 0.4571, 0.3509, 0.0397], ["O", 0.9803, 0.8296, 0.137], ["O", 0.747, 0.2638, 0.628], ["O", 0.9508, 0.3944, 0.253], ["Hf", 0.3514, 0.1284, 0.6686], ["Hf", 0.7637, 0.613, 0.4889], ["Hf", 0.8658, 0.0094, 0.9062], ["O", 0.4431, 0.0889, 0.0016], ["O", 0.7447, 0.0067, 0.591], ["O", 0.9086, 0.3896, 0.7661], ["O", 0.9861, 0.0912, 0.5308], ["O", 0.6601, 0.2183, 0.1241], ["N", 0.5073, 0.9229, 0.3627], ["O", 0.1142, 0.6121, 0.2172], ["O", 0.2562, 0.3978, 0.1518], ["O", 0.9168, 0.6095, 0.3765], ["O", 0.567, 0.1791, 0.4953], ["Hf", 0.525, 0.7389, 0.267], ["Hf", 0.21, 0.4071, 0.6266], ["Hf", 0.1402, 0.6954, 0.7097], ["Hf", 0.7385, 0.4461, 0.7237], ["O", 0.752, 0.9451, 0.3266], ["O", 0.2452, 0.2361, 0.3115], ["O", 0.2649, 0.6001, 0.0267], ["O", 0.4754, 0.5639, 0.2017], ["N", 0.2964, 0.0784, 0.4925], ["O", 0.0778, 0.4065, 0.9455], ["Hf", 0.3683, 0.7348, 0.9573], ["Hf", 0.7907, 0.8695, 0.1533], ["O", 0.8742, 0.4054, 0.5072], ["Hf", 0.0597, 0.2168, 0.886], ["O", 0.2805, 0.4608, 0.7822], ["Hf", 0.6383, 0.1218, 0.6789], ["Hf", 0.5782, 0.4122, 0.1753], ["O", 0.7148, 0.478, 0.328], ["O", 0.5212, 0.3547, 0.3409], ["O", 0.2187, 0.8359, 0.0098], ["O", 0.9319, 0.5884, 0.0543]]}, "structure_after_r2scan": {"lattice_angstrom": [[10.648, -0.364, -0.236], [-0.364, 10.818, -0.401], [-0.236, -0.401, 11.258]], "sites_fractional": [["Hf", 0.0456, 0.4653, 0.4256], ["Hf", 0.6609, 0.8808, 0.4647], ["Hf", 0.8825, 0.3975, 0.9511], ["Hf", 0.3179, 0.9226, 0.4005], ["Hf", 0.2613, 0.575, 0.2473], ["O", 0.3166, 0.6582, 0.7085], ["O", 0.9055, 0.2192, 0.9921], ["Hf", 0.6181, 0.0642, 0.2598], ["O", 0.6614, 0.4891, 0.5628], ["O", 0.4617, 0.1534, 0.2744], ["O", 0.2258, 0.5185, 0.4022], ["O", 0.7372, 0.663, 0.1739], ["O", 0.7088, 0.342, 0.8723], ["Hf", 0.3374, 0.2234, 0.1625], ["O", 0.1072, 0.6654, 0.8583], ["O", 0.3219, 0.7616, 0.2785], ["O", 0.2577, 0.2204, 0.9785], ["O", 0.0198, 0.1492, 0.2477], ["Hf", 0.0779, 0.6872, 0.0456], ["O", 0.6069, 0.7896, 0.6277], ["O", 0.53, 0.7629, 0.8289], ["O", 0.6997, 0.5828, 0.8404], ["Hf", 0.9236, 0.9532, 0.6221], ["O", 0.0995, 0.3087, 0.4999], ["Hf", 0.8605, 0.2254, 0.1782], ["N", 0.6222, 0.7078, 0.3828], ["Hf", 0.7014, 0.3316, 0.4579], ["Hf", 0.4037, 0.2589, 0.4383], ["O", 0.1452, 0.9647, 0.3232], ["O", 0.0663, 0.8434, 0.6405], ["O", 0.216, 0.0804, 0.7868], ["O", 0.4645, 0.0134, 0.6681], ["O", 0.7525, 0.205, 0.3262], ["O", 0.6812, 0.0768, 0.8544], ["N", 0.0568, 0.0301, 0.9637], ["Hf", 0.5787, 0.2257, 0.9613], ["Hf", 0.7126, 0.7509, 0.7884], ["O", 0.4458, 0.7566, 0.0387], ["O", 0.8442, 0.6356, 0.6709], ["O", 0.2491, 0.0539, 0.1304], ["Hf", 0.9704, 0.2755, 0.6307], ["O", 0.3447, 0.8736, 0.8416], ["O", 0.4906, 0.2251, 0.7862], ["O", 0.098, 0.5375, 0.6096], ["Hf", 0.2555, 0.0007, 0.948], ["Hf", 0.2711, 0.4111, 0.9924], ["Hf", 0.5428, 0.8975, 0.967], ["O", 0.5974, 0.9068, 0.1448], ["Hf", 0.0642, 0.9929, 0.1494], ["O", 0.9423, 0.1308, 0.7567], ["O", 0.8675, 0.0229, 0.1121], ["Hf", 0.1217, 0.138, 0.4082], ["O", 0.3646, 0.3449, 0.6014], ["O", 0.7773, 0.3948, 0.116], ["O", 0.8356, 0.8138, 0.5136], ["O", 0.32, 0.8193, 0.5293], ["O", 0.866, 0.8843, 0.7779], ["Hf", 0.4263, 0.8204, 0.675], ["Hf", 0.8825, 0.5478, 0.2144], ["O", 0.1524, 0.3054, 0.7297], ["N", 0.7348, 0.8546, 0.9615], ["N", 0.4824, 0.3392, 0.0756], ["O", 0.9736, 0.8159, 0.1344], ["O", 0.7571, 0.2713, 0.6371], ["O", 0.9648, 0.3858, 0.2659], ["Hf", 0.3362, 0.1558, 0.6819], ["Hf", 0.7601, 0.6288, 0.473], ["Hf", 0.852, 0.016, 0.9218], ["O", 0.4536, 0.0639, 0.9852], ["O", 0.7363, 0.0142, 0.5987], ["O", 0.9231, 0.4151, 0.7738], ["O", 0.9868, 0.1021, 0.5313], ["O", 0.674, 0.1552, 0.1057], ["N", 0.5077, 0.9343, 0.3619], ["O", 0.079, 0.6094, 0.2085], ["O", 0.2598, 0.3988, 0.1669], ["O", 0.9331, 0.6103, 0.3952], ["O", 0.5646, 0.2025, 0.5154], ["Hf", 0.5057, 0.7639, 0.2415], ["Hf", 0.2585, 0.4679, 0.6797], ["Hf", 0.0318, 0.6827, 0.6977], ["Hf", 0.7489, 0.4581, 0.7215], ["O", 0.756, 0.941, 0.3137], ["O", 0.2538, 0.2472, 0.3224], ["O", 0.2434, 0.5966, 0.0451], ["O", 0.4554, 0.5761, 0.2096], ["N", 0.2935, 0.1024, 0.5014], ["O", 0.0845, 0.3786, 0.9555], ["Hf", 0.318, 0.6954, 0.9019], ["Hf", 0.785, 0.8435, 0.1455], ["O", 0.8866, 0.393, 0.5152], ["Hf", 0.0832, 0.1954, 0.8808], ["O", 0.3324, 0.4964, 0.8499], ["Hf", 0.6327, 0.1315, 0.6868], ["Hf", 0.5858, 0.4566, 0.2072], ["O", 0.7396, 0.478, 0.3341], ["O", 0.5263, 0.3761, 0.3523], ["O", 0.2002, 0.8333, 0.0163], ["O", 0.9206, 0.5693, 0.0279]]}, "run_times": ["r²SCAN and HSE06 on the channel's crystal in our DFT code (8 atoms): 8 s on 16 vCPUs (Intel Xeon).", "melt, quench and vibrations of the glass with PET-MAD, 6 runs (99 atoms): 1,754 to 2,446 s each on 4 vCPUs (AMD EPYC).", "r²SCAN relaxation of the glass in our DFT code, 6 runs (99 atoms): 129 to 827 s each on 16 vCPUs (AMD EPYC, Intel Xeon).", "levels of the glass in our DFT code, once with HSE06 and twice with dielectric-dependent PBE0, 6 runs (99 atoms): 423 to 873 s each on 16 vCPUs (AMD EPYC, Intel Xeon).", "melt and quench of the insulator on the channel with PET-MAD, 10 runs (275 atoms): 788 to 2,543 s each on 16 vCPUs (AMD EPYC, Intel Xeon).", "r²SCAN relaxation of the stack in our DFT code, 10 runs (371 atoms): 254 to 537 s each on 16 vCPUs (AMD EPYC, Intel Xeon)."]}